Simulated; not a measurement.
{"formula": "Sc5Co2Zn", "space_group": "I4/mcm", "property": "a calculation that gave no result", "of": {"calculation": "magnetocrystalline anisotropy", "settings": {"functional": "r2SCAN", "self-consistent": false}}, "method": {"name": "magnetocrystalline anisotropy, for the crystal as relaxed in r²SCAN", "program": "dft"}, "notes": ["The remaining notes are on the crystal's structure and ground state.", "r²SCAN puts the magnetic metals Cr, Fe and Co too low in energy beside many of their compounds, so one that has been made can seem unstable, most of all where that element is among its competing phases."], "caution": "The crystal's structure or ground state is in some doubt; see the notes after the results.", "structure": {"cell": {"a": 7.087, "c": 11.939}, "sites": [["Sc", "4c", 0, 0, 0], ["Sc", "16l", 0.1597, 0.6597, 0.1386], ["Co", "8h", 0.3648, 0.8648, 0], ["Zn", "4a", 0, 0, 0.25]], "relaxed_in": "r²SCAN", "starting_structure": "a calculated one from the Alexandria database"}, "ground_state": {"method": "r²SCAN", "program": "dft", "energy_above_hull_meV_per_atom": 74, "magnetic_order": "antiferromagnetic", "kind_of_order_is_decided_in_this_method": false}, "notes_on_the_results": {"notes": ["The anisotropy is not settled, since its moments vanish in this functional.", "The remaining notes are on the crystal's structure and ground state.", "The magnetic order is undecided, since the lowest states are too close to rank with confidence. DFT often gives a metal weak moments that the real one lacks, so this one's may not be real."]}, "run_times": {"this_calculation": ["r²SCAN single point with force-theorem magnetic anisotropy, stopped by an error, 3 runs (16 atoms, 128 k-points, spin-polarised): 1.7 to 3.1 min each on 16 vCPUs (AMD EPYC), summing to 7.7 min."]}}